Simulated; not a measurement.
{"formula": "Y5Se4S", "space_group": "I4/mmm", "property": "orbital make-up of the electronic states", "method": {"name": "r²SCAN, with Löwdin's projections of the states", "program": "our DFT code", "known_error": "In our tests on 61 crystals, our DFT code and VASP agreed within 0.05 eV on a centre and 1 point on a share nine times in ten, but another choice of orbitals often changes a share by 10 to 60% of itself, and typically moves a centre by 0.1 eV, or by 0.3 for an early metal's d and 0.7 for a metal's p."}, "notes": ["Our DFT code projects the states on free atoms' orbitals, made orthogonal by Löwdin's method, and our own script averages over energy, so counts and shares are approximate.", "A shell's centre is the mean energy of the middle 80% of its filled states, over all its element's atoms, and its marks are the means around their 10% and 90% points. Its count includes its share of the bonds, so a formally empty shell has one too.", "Energies are from the Fermi level, and states are counted down to −17 eV. A shell may have gaps between its marks, so its centre is a mean and needn't be a level. Weight in a distant band can pull a mark far out, and the centre too.", "Densities of states are of both spins, and are converged to about 5%, except beside narrow peaks and in dips. Those at the Fermi level are averaged over about 0.1 eV, so beside a steep edge they take in its tail.", "The rest of the states lies in shells that aren't named, such as most elements' outer s, or in no orbital, as between the atoms. Most metals' empty p shells aren't projected on, so their neighbours' counts and shares take in part of that weight.", "The d shell of Y is wide enough to take in part of the neighbours' states, so its weight in the filled states and at the Fermi level can be too high.", "These states are calculated without spin–orbit coupling, which would split Se 4p."], "structure": {"cell": {"a": 4.027, "c": 28.811}, "sites": [["Y", "2a", 0, 0, 0], ["Y", "4e", 0, 0, 0.2045], ["Y", "4e", 0, 0, 0.4066], ["Se", "4e", 0, 0, 0.1012], ["Se", "4e", 0, 0, 0.3044], ["S", "2b", 0, 0, 0.5]], "relaxed_in": "r²SCAN", "starting_structure": "a calculated one from the Alexandria database"}, "values": {"filled_shells": {"Y 4d": {"electrons_per_atom": 2.2, "centre_eV": null, "lower_mark_eV": null, "upper_mark_eV": -0.3}, "Se 4p": {"electrons_per_atom": 4.6, "centre_eV": -5.22, "lower_mark_eV": -6.4, "upper_mark_eV": -4.3}, "S 3p": {"electrons_per_atom": 4.6, "centre_eV": -5.62, "lower_mark_eV": -6.6, "upper_mark_eV": -4.7}}, "states_at_the_fermi_level_per_eV_per_atom": 0.48, "mean_states_per_eV_per_atom_in_ranges_from_the_fermi_level": {"−1.5 to 0 eV": 0.3, "−0.3 to 0 eV": 0.44, "0 to 0.3 eV": 0.48, "0 to 1.5 eV": 0.66}, "shares_at_the_fermi_level_percent": {"Y 4d": 84, "Se 4p": 7, "S 3p": 1, "the rest": 9}, "states_at_the_fermi_level_per_eV_per_atom_of_its_element": {"Y 4d": 0.79, "Se 4p": 0.08, "S 3p": 0.054}}, "ground_state": {"method": "r²SCAN", "program": "our DFT code", "energy_above_hull_meV_per_atom": 19, "magnetic_order": "none"}, "notes_on_the_results": {"notes": ["Part of Y 4d lies far down, among the s bands, which pull its lower mark down to −10.9 eV, and can pull its centre too, which comes out at −3.80 eV, so neither is given as a value.", "Within 1.5 eV of the Fermi level the density of states, per eV and atom and averaged over about 0.1 eV, is highest (0.86) at the upper end of that range. Within 1.5 eV of the Fermi level it is lowest (0.14) at the lower end of that range."]}, "run_times": {"this_property": ["Our DFT code, r²SCAN single point with density of states (10 atoms, 9×9×9 k-mesh, 17×17×17 k-mesh for the density of states): 43 s on 16 vCPUs (AMD EPYC)."]}}